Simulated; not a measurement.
{"formula": "NH4Sn(C2O4)F", "space_group": "P2_1/c", "property": "electric field gradients and quadrupole couplings", "method": {"name": "r²SCAN+rVV10", "program": "dft", "known_error": "In our tests on 74 crystals, 83 quadrupole couplings of various elements lay typically 10% from the measured ones, and within 25% four times in five, though small ones can be far off."}, "notes": ["The gradients are for atoms at rest. Vzz is the tensor's principal value of largest size. A coupling is the size of eQVzz/h, for the isotope's tabulated quadrupole moment Q (Stone, IAEA, INDC(NDS)-0833, 2021). A site's number counts its element's sites in the structure's order.", "Spin–orbit coupling is left out, which can move the gradients at and beside Sn. In our tests it moved some heavy elements' by next to nothing, and Bi's in Bi₂Se₃ by over half.", "Our tests had no ²H, and no ¹⁴N in a molecule. Where water or a CH₃, NH₃ or NH₄ group turns, a measured coupling is an average, and can be far smaller.", "The remaining notes are on the crystal's structure and ground state.", "The gap in r²SCAN+rVV10 is typically 20 to 30% too narrow, by our tests."], "caution": "Some of these results are doubtful; see the notes after them.", "structure": {"cell": {"a": 7.956, "b": 9.733, "c": 7.588, "beta": 110.99}, "sites": [["N", "4e", 0.1029, 0.1934, 0.3917], ["H", "4e", -0.019, 0.7422, 0.7097], ["H", "4e", 0.0309, 0.1428, 0.4601], ["H", "4e", 0.1638, 0.1275, 0.3273], ["H", "4e", 0.1973, 0.2447, 0.9872], ["Sn", "4e", 0.3681, 0.6822, -0.0078], ["C", "4e", 0.2762, 0.5195, 0.5571], ["C", "4e", 0.3042, 0.5122, 0.3648], ["O", "4e", 0.2582, 0.0875, 0.1356], ["O", "4e", 0.3231, 0.099, 0.7982], ["O", "4e", 0.275, 0.6405, 0.6218], ["O", "4e", 0.3065, 0.631, 0.2915], ["F", "4e", 0.101, 0.6259, 0.8907]], "relaxed_in": "r²SCAN+rVV10", "starting_structure": "a calculated one from the Materials Project"}, "values": {"sites": {"N": {"Vzz_1e21_V_per_m2": -0.32, "asymmetry": 0.53, "Vzz_axis": "towards a neighbouring H", "isotope": "14N", "quadrupole_coupling_size_MHz": 0.157, "highest_NQR_line_MHz": 0.138}, "H1": {"Vzz_1e21_V_per_m2": 2.78, "asymmetry": 0.01, "isotope": "2H", "quadrupole_coupling_size_MHz": 0.192, "highest_NQR_line_MHz": 0.145}, "H2": {"Vzz_1e21_V_per_m2": 2.93, "asymmetry": 0.0, "isotope": "2H", "quadrupole_coupling_size_MHz": 0.203, "highest_NQR_line_MHz": 0.152}, "H3": {"Vzz_1e21_V_per_m2": 2.93, "asymmetry": 0.02, "isotope": "2H", "quadrupole_coupling_size_MHz": 0.203, "highest_NQR_line_MHz": 0.153}, "H4": {"Vzz_1e21_V_per_m2": 2.81, "asymmetry": 0.01, "isotope": "2H", "quadrupole_coupling_size_MHz": 0.194, "highest_NQR_line_MHz": 0.146}, "Sn": {"Vzz_1e21_V_per_m2": -23.3, "asymmetry": 0.29}, "C1": {"Vzz_1e21_V_per_m2": 3.71, "asymmetry": 0.42}, "C2": {"Vzz_1e21_V_per_m2": 3.51, "asymmetry": 0.47}, "O1": {"Vzz_1e21_V_per_m2": -13.5, "asymmetry": 0.24, "isotope": "17O", "quadrupole_coupling_size_MHz": 8.35, "highest_NQR_line_MHz": 2.48}, "O2": {"Vzz_1e21_V_per_m2": -14.7, "asymmetry": 0.07, "isotope": "17O", "quadrupole_coupling_size_MHz": 9.1, "highest_NQR_line_MHz": 2.73}, "O3": {"Vzz_1e21_V_per_m2": 9.58, "asymmetry": 0.92, "isotope": "17O", "quadrupole_coupling_size_MHz": 5.93, "highest_NQR_line_MHz": 1.59}, "O4": {"Vzz_1e21_V_per_m2": 9.59, "asymmetry": 0.86, "isotope": "17O", "quadrupole_coupling_size_MHz": 5.93, "highest_NQR_line_MHz": 1.6}, "F": {"Vzz_1e21_V_per_m2": 7.57, "asymmetry": 0.31}}}, "ground_state": {"method": "r²SCAN+rVV10", "program": "dft", "energy_above_hull_meV_per_atom": 99, "magnetic_order": "none"}, "notes_on_the_results": {"notes": ["By Löwdin's projections, N's p orbital along the axis of Vzz holds 1.42 electrons, and the two across it 1.41 each on average. These counts move charge from anions to cations, so they compare only between sites with like neighbours, and to about 0.03 electron. In our tests an imbalance of under 0.2 electron followed the gradient poorly.", "Where the asymmetry is near 1, Vzz's sign and axis say little."]}, "run_times": {"this_property": ["r²SCAN+rVV10 single point with electric field gradients (52 atoms, 72 k-points): 33 s on 16 vCPUs (Intel Xeon).", "r²SCAN+rVV10 single point (52 atoms, 72 k-points): 30 s on 16 vCPUs (Intel Xeon).", "Together these used 17 vCPU-minutes."]}}